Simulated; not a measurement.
{"formula": "Cs2LaYSe4", "space_group": "P2/m", "property": "relaxed structure and formation energy", "method": {"name": "r²SCAN+rVV10", "program": "dft"}, "notes": ["A learned potential took the relaxation's first steps, and DFT finished it. No distortion of lower symmetry was looked for, except any that an order of spins or orbitals brings, so the crystal may be unstable against one.", "The hull is built from a list of measured and predicted phases of these elements, in the same method. Most of those were relaxed by a learned potential and then loosely by DFT, which in a few left the potential's cell as it was.", "In our tests the cohesive energies of 22 transition metals missed by 0.4 eV per atom on average, and a compound carries its elements' errors in proportion.", "A label such as Cs1 counts that element's sites, in the structure's order.", "The formation energy is relative to bcc Cs, double hcp La, hcp Y (ferromagnetic in r²SCAN+rVV10, unlike the real metal; the moments lower that metal by about 40 meV per Y atom) and trigonal Se.", "Our list of phases has no other structure of this formula, so none was compared.", "The gap in r²SCAN+rVV10 is typically 20 to 30% too narrow, by our tests."], "values": {"formation_energy_eV_per_atom": -2.061, "energy_above_hull_meV_per_atom": 9, "cohesive_energy_eV_per_atom": 4.68, "band_gap_eV": 2.27, "gap_is_direct": true, "least_direct_gap_eV": 2.27, "density_g_per_cm3": 4.96, "volume_Å3_per_atom": 33.87, "magnetic_order": "none", "dimensions_of_bonding": 3, "is_polar": false, "nearest_neighbours_Å": {"Y–Se": 2.9, "La–Se": 3.01, "Cs–Se": 3.55}, "neighbours": {"Cs1": "6 Se (4 at 3.63 and 2 at 3.64 Å)", "Cs2": "6 Se (2 at 3.55 and 4 at 3.56 Å)", "La": "6 Se (4 at 3.01 and 2 at 3.02 Å) [LaSe₆ octahedron, angles 84 to 96°]", "Y": "6 Se (2 at 2.90 and 4 at 2.92 Å) [YSe₆ octahedron, angles 84 to 96°]", "Se1": "1 Y at 2.90 Å, 2 La at 3.01 Å and 3 Cs (2 at 3.56 and 1 at 3.64 Å)", "Se2": "2 Y at 2.92 Å, 1 La at 3.02 Å and 3 Cs (1 at 3.55 and 2 at 3.63 Å)"}, "lowest_mixture_of_other_formulas": [{"formula": "CsLaSe2", "space_group": "R-3m", "share_of_atoms": 0.5, "formation_energy_eV_per_atom": -2.095, "structure_is_by_analogy": true}, {"formula": "CsYSe2", "space_group": "R-3m", "share_of_atoms": 0.5, "formation_energy_eV_per_atom": -2.045, "structure_is_by_analogy": true}], "energy_above_that_mixture_meV_per_atom": 9}, "structure": {"cell": {"a": 7.512, "b": 4.334, "c": 8.688, "beta": 106.69}, "sites": [["Cs", "1a", 0, 0, 0], ["Cs", "1e", 0.5, 0.5, 0], ["La", "1f", 0, 0.5, 0.5], ["Y", "1g", 0.5, 0, 0.5], ["Se", "2m", 0.2418, 0, 0.6919], ["Se", "2n", 0.2809, 0.5, 0.3119]], "relaxed_in": "r²SCAN+rVV10", "before_relaxation": {"source": "a calculated one from the Alexandria database", "space_group": "P2/m", "cell": {"a": 7.595, "b": 4.385, "c": 8.757, "beta": 106.78}, "sites": [["Cs", "1a", 0, 0, 0], ["Cs", "1e", 0.5, 0.5, 0], ["La", "1f", 0, 0.5, 0.5], ["Y", "1g", 0.5, 0, 0.5], ["Se", "2m", 0.2403, 0, 0.6898], ["Se", "2n", 0.2808, 0.5, 0.3133]]}}, "notes_on_the_results": {"notes": ["Through its 6 Se, La shares edges with 2 La and 4 Y. Through its 6 Se, Y shares edges with 4 La and 2 Y. That count leaves out Cs.", "No moments survive from a start with parallel spins.", "The band gap is direct, at Γ."], "on_the_method": {"known_error": "On compounds with a large volume per atom in our tests, it missed measured formation enthalpies by 0.06 eV per atom and volumes by 1.7% on average. Its competing phases and elements may have used any of our builds. Put on one zero, their energies agreed within 0.13 meV per atom in nine of ten, but about one magnetic run in fifty ended in another state."}}, "run_times": {"relaxation_and_ground_state": ["The learned potential PET-MAD, first guess at the structure, which DFT may not use (8 atoms): 13 s on 4 vCPUs (AMD EPYC).", "r²SCAN+rVV10 single point, 2 runs (8 atoms): 21 s (140 k-points) and 25 s (36 k-points, spin-polarised) on 4 vCPUs (Intel Xeon).", "r²SCAN+rVV10 relaxation (8 atoms, 36 k-points, 5 steps): 18 s on 4 vCPUs (Intel Xeon).", "r²SCAN+rVV10 single point with band energies (8 atoms, 36 k-points, bands at 96 k-points): 8 s on 16 vCPUs (AMD EPYC).", "r²SCAN+rVV10 single point with band energies (8 atoms, 36 k-points, bands at 21 k-points): 13 s on 4 vCPUs (Intel Xeon).", "Together these used 8.1 vCPU-minutes."]}}